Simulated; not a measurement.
{"formula": "Mg2In12Sn5", "space_group": "C2/m", "property": "plasma frequency and Fermi velocity", "method": {"name": "r²SCAN", "program": "The DFT code and BoltzTraP2 26.3.1", "known_error": "In our tests on 28 metals, its plasma frequencies missed the measured ones by 13% in the median and were mostly too high, most of all in the magnets Fe and FeSn, at 1.7 and 2.6 times the measured."}, "notes": ["BoltzTraP2 interpolated the bands from 6366 irreducible k-points. The sums over the Fermi surface are at 300 K, without spin–orbit coupling. The plasma frequency is Drude's, unscreened. All electrons are taken to have one mean free path λ, which isn't calculated. Correlations that make electrons heavier are left out.", "The remaining notes are on the crystal's structure and ground state.", "r²SCAN puts grey tin, the reference for Sn, about 0.1 eV per atom too far below white tin, the metal (against the real difference in Mehl et al., arXiv:2010.07168). So a metal's formation energy can be about 0.1 eV too high for each Sn atom, as our fit to measured intermetallics also finds, with a wide scatter. That changes its energy above the hull only where elemental Sn is a competing phase."], "caution": "The crystal's structure or ground state is in some doubt; see the notes after the results.", "structure": {"cell": {"a": 18.589, "b": 9.091, "c": 6.077, "beta": 92.52}, "sites": [["Mg", "4g", 0, 0.1912, 0], ["In", "4i", 0.1293, 0, 0.1027], ["In", "4i", 0.489, 0, 0.7436], ["In", "8j", 0.1074, 0.2523, 0.6517], ["In", "8j", 0.153, 0.3207, 0.1888], ["Sn", "2c", 0, 0, 0.5], ["Sn", "4i", 0.2163, 0, 0.6616], ["Sn", "4i", 0.288, 0, 0.213]], "relaxed_in": "r²SCAN", "starting_structure": "a calculated one from the Alexandria database"}, "values": {"plasma_frequency_eV": 5.28, "rms_fermi_velocity_1e5_m_per_s": 8.44, "resistivity_times_mean_free_path_1e-16_ohm_m2": 15.9, "lowest_plasma_frequency_eV": 4.39, "highest_plasma_frequency_eV": 6.24, "resistivity_times_mean_free_path_along_best_axis_1e-16_ohm_m2": 12.6, "resistivity_times_mean_free_path_along_worst_axis_1e-16_ohm_m2": 21.0}, "ground_state": {"method": "r²SCAN", "program": "dft", "energy_above_hull_meV_per_atom": 92, "magnetic_order": "none"}, "notes_on_the_results": {"notes": ["The plasma frequency is 6.24 eV at 4° from c, 5.06 at 4° from the normal to the bc plane and 4.39 along b, with a root mean square of 5.28. On their own k-mesh, these sums have 0.40 states per eV and atom at the Fermi level.", "The resistivity times λ is 12.6 × 10⁻¹⁶ Ω m² along c, 16.3 normal to the bc plane and 21.0 along b, with a harmonic mean of 15.9.", "The remaining notes are on the crystal's structure and ground state.", "The crystal's relaxation moved far from the starting structure."]}, "run_times": {"this_property": ["r²SCAN single point with band energies, 16 runs (19 atoms, 120 k-points): from 51 s (bands at 46 k-points) to 4.6 min (bands at 1,273 k-points) on 16 vCPUs, summing to 36 min.", "BoltzTraP2, band interpolation and Boltzmann transport, 5 runs (19 atoms, 13 bands): from 6 s (121 irreducible k-points) to 33 s (2,248 irreducible k-points) on 4 vCPUs (AMD EPYC), summing to 67 s.", "BoltzTraP2, band interpolation and Boltzmann transport (19 atoms, 13 bands, 6,366 irreducible k-points): 1.9 min on 32 vCPUs (AMD EPYC).", "Together these used 11 vCPU-hours."]}}